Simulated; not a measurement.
{"material": "amorphous Si₇₄Mg₂₆ oxynitride with 16% N", "family": "silicate glasses and oxynitrides", "design": {"base": "Si", "second": "Mg", "second_percent": 26, "third": null, "third_percent": 0, "fourth": null, "fourth_percent": 0, "nitrogen": 16}, "nominal_atomic_percent": {"Mg": 9.96, "N": 9.87, "O": 51.83, "Si": 28.34}, "method": "One cell of this glass, which learned potentials quenched from the melt and DFT then relaxed. One cell's values scatter about the glass's. Springs kept the hot anions from pairing. So fast a quench leaves more disorder than a real glass has, and the composition may really crystallise or unmix. VASP then calculated the cells in r²SCAN+rVV10 at one k-point, without spin. A cell counts as relaxed if no force is over 0.15 eV/Å. A learned potential proposes how the ions follow a strain or a field, and directions in which it slides are pinned. That can leave one cell's modulus a fifth too high. The moduli are Voigt's averages, an upper bound. Neighbours are counted within 1.32 times the cation's usual distance to its three nearest anions, and their means are over the cations. The mean bond length averages each kind of bond's median. The formation energy is from the elements' crystals and molecules, whose runs had their own cutoff and k-meshes, with no correction. The electrons' responses are plain r²SCAN's. The spectrum is of independent electrons on a finer mesh, with the empty bands raised by HSE06's shift. Tauc's line is fitted where α is 30,000 to 200,000 per cm, and no gap is given where it ends well below the cells' lowest transitions. The index is at 633 nm, from ε∞ in a finite field, with that spectrum's dispersion.", "check_against_measurements": {"summary": "Against measurements on dense films and bulk glasses of oxides and oxynitrides, this method's mean error, and its root-mean-square error in a change, were: density 1% low and 5% (45 cases); Young's modulus 18% low and 21% (29 cases); index 1% high and 3% (34 cases); dielectric constant κ 3% low and 37% (76 cases); Tauc gap 13% low and 23% (31 cases, and 1 with no value). Over amorphous materials of all sorts, they were 1% high and 2% for 50 bond lengths, and 1% high and 13% for 53 coordination numbers. No formation energy or thermal conductivity was compared.", "properties": {"density": {"bar": "met", "least_change_taken_as_resolved": "12%"}, "Young's modulus": {"bar": "missed, with an error in a change of 21% (23% among films), against a bar of 11% and 64% for predicting no change", "least_change_taken_as_resolved": "26%"}, "refractive index": {"bar": "missed, with an error in a change of 4.1% among films, against a bar of 3.5% and 19% for predicting no change", "least_change_taken_as_resolved": "7%"}, "dielectric constant κ": {"bar": "missed, with an error in a change of 37% (45% among films), against a bar of 15% and 90% for predicting no change", "least_change_taken_as_resolved": "57%"}, "Tauc gap": {"bar": "missed, with an error in a change of 23%, against a bar of 9% and 39% for predicting no change", "least_change_taken_as_resolved": "26%"}, "mean bond length": {"bar": "missed, with an error in a change of 2.7% among films, against a bar of 2% and 22% for predicting no change", "least_change_taken_as_resolved": "4%"}, "mean coordination number": {"bar": "missed, with an error in a change of 13% (15% among films), against a bar of 10% and 69% for predicting no change", "least_change_taken_as_resolved": "17%"}}}, "atoms_in_the_cell": {"Mg": 10, "N": 10, "O": 53, "Si": 29}, "density_g_per_cm3": 2.644, "youngs_modulus_gpa": 94.711, "mean_coordination": 4.179, "mean_bond_length_angstrom": 1.762, "formation_energy_ev_per_atom": -2.645, "bulk_modulus_gpa": 53.599, "shear_modulus_gpa": 39.283, "failures": [], "structure_from_the_learned_potential": {"cubic_cell_side_angstrom": 10.888, "positions_angstrom": {"Mg": [[10.626, 1.223, 8.341], [9.618, 1.135, 5.81], [6.95, 10.232, 4.762], [2.232, 8.612, 5.21], [9.835, 8.112, 4.592], [7.722, 2.848, 3.275], [4.489, 9.064, 7.417], [4.502, 1.858, 2.803], [4.682, 5.266, 1.566], [1.507, 1.54, 3.573]], "N": [[8.404, 7.27, 5.918], [6.129, 3.233, 4.487], [9.676, 0.53, 9.978], [5.939, 10.838, 2.801], [6.32, 2.361, 1.541], [2.089, 3.423, 9.38], [1.456, 10.539, 10.787], [3.97, 3.799, 2.943], [4.061, 9.938, 0.84], [5.338, 8.382, 9.291]], "O": [[10.159, 2.634, 7.079], [7.209, 7.599, 0.079], [4.39, 1.955, 8.343], [3.561, 10.148, 9.084], [6.547, 5.04, 0.822], [2.745, 8.176, 10.202], [2.699, 0.985, 2.142], [0.543, 1.969, 0.529], [10.425, 10.681, 1.733], [9.97, 7.922, 8.009], [3.573, 5.97, 0.315], [7.011, 0.979, 9.016], [5.485, 5.777, 3.438], [8.421, 3.321, 0.207], [9.069, 5.832, 0.727], [7.37, 10.803, 0.446], [3.226, 10.13, 6.235], [2.099, 3.924, 1.198], [10.753, 6.105, 3.278], [6.469, 2.642, 7.124], [1.81, 0.984, 8.51], [6.346, 9.149, 6.635], [7.927, 9.425, 9.239], [3.16, 1.45, 4.577], [1.234, 8.282, 3.462], [2.407, 5.912, 3.013], [5.401, 0.66, 5.523], [8.938, 9.797, 3.91], [3.412, 7.483, 6.341], [0.348, 8.641, 5.845], [9.446, 5.279, 7.549], [10.055, 4.318, 5.152], [1.533, 6.021, 9.445], [3.857, 9.832, 3.83], [3.37, 1.522, 10.653], [5.766, 6.474, 6.535], [10.826, 4.298, 10.823], [8.378, 1.123, 2.546], [3.547, 5.292, 7.872], [1.048, 4.641, 7.16], [10.558, 1.039, 4.057], [6.116, 3.31, 9.759], [7.555, 6.867, 2.504], [1.144, 6.964, 1.019], [10.077, 10.647, 7.108], [6.394, 8.143, 4.486], [5.171, 8.087, 2.265], [4.024, 4.923, 5.435], [7.79, 1.302, 5.207], [1.122, 3.673, 3.544], [7.612, 6.94, 8.502], [9.539, 3.914, 2.512], [1.117, 9.335, 8.263]], "Si": [[10.846, 0.424, 0.284], [1.941, 10.31, 9.168], [10.398, 4.214, 6.795], [1.235, 3.34, 10.885], [1.196, 6.955, 2.631], [6.003, 2.173, 8.595], [6.794, 3.419, 0.329], [8.891, 6.833, 7.478], [6.387, 2.026, 5.631], [6.94, 0.767, 1.726], [8.068, 0.012, 9.858], [4.929, 4.378, 4.225], [6.156, 7.237, 3.215], [4.143, 9.019, 10.219], [4.75, 9.692, 2.413], [2.071, 4.892, 8.427], [2.28, 6.728, 10.722], [2.851, 0.279, 0.723], [3.874, 0.121, 5.083], [10.733, 9.154, 7.277], [9.522, 4.306, 0.827], [6.778, 7.697, 6.072], [2.428, 4.32, 2.712], [10.589, 4.537, 3.665], [2.998, 1.99, 9.149], [7.595, 6.373, 0.964], [4.165, 6.092, 6.572], [6.964, 8.129, 9.432], [9.603, 0.127, 3.085]]}}, "structure_relaxed_by_dft": {"cubic_cell_side_angstrom": 10.871, "positions_angstrom": {"Mg": [[10.608, 1.213, 8.33], [9.607, 1.128, 5.803], [6.94, 10.222, 4.747], [2.224, 8.609, 5.205], [9.802, 8.099, 4.589], [7.717, 2.82, 3.3], [4.477, 9.045, 7.413], [4.511, 1.858, 2.803], [4.67, 5.272, 1.557], [1.512, 1.537, 3.581]], "N": [[8.388, 7.248, 5.915], [6.113, 3.231, 4.481], [9.655, 0.514, 9.964], [5.937, 10.826, 2.809], [6.316, 2.36, 1.545], [2.089, 3.421, 9.356], [1.455, 10.518, 10.767], [3.967, 3.803, 2.929], [4.057, 9.926, 0.844], [5.323, 8.342, 9.282]], "O": [[10.151, 2.617, 7.069], [7.208, 7.608, 0.092], [4.387, 1.948, 8.319], [3.565, 10.129, 9.069], [6.542, 5.039, 0.833], [2.729, 8.173, 10.184], [2.701, 0.99, 2.148], [0.54, 1.958, 0.529], [10.419, 10.643, 1.732], [9.96, 7.893, 8.005], [3.556, 5.958, 0.291], [6.999, 0.981, 8.999], [5.482, 5.773, 3.441], [8.406, 3.323, 0.183], [9.062, 5.831, 0.715], [7.338, 10.772, 0.439], [3.216, 10.119, 6.242], [2.084, 3.915, 1.194], [10.739, 6.105, 3.277], [6.476, 2.66, 7.119], [1.807, 0.976, 8.493], [6.335, 9.136, 6.637], [7.903, 9.405, 9.204], [3.161, 1.465, 4.589], [1.248, 8.292, 3.445], [2.406, 5.912, 3.007], [5.403, 0.666, 5.535], [8.914, 9.776, 3.905], [3.4, 7.475, 6.331], [0.34, 8.621, 5.827], [9.426, 5.25, 7.545], [10.028, 4.305, 5.141], [1.51, 6.022, 9.41], [3.857, 9.825, 3.841], [3.365, 1.524, 10.638], [5.753, 6.465, 6.524], [10.81, 4.29, 10.784], [8.378, 1.118, 2.53], [3.543, 5.287, 7.867], [1.051, 4.638, 7.124], [10.546, 1.03, 4.054], [6.095, 3.316, 9.749], [7.554, 6.865, 2.511], [1.129, 6.953, 1.009], [10.048, 10.622, 7.1], [6.388, 8.146, 4.482], [5.159, 8.077, 2.269], [4.003, 4.914, 5.426], [7.787, 1.323, 5.181], [1.12, 3.669, 3.539], [7.603, 6.912, 8.5], [9.527, 3.911, 2.497], [1.124, 9.316, 8.235]], "Si": [[10.826, 0.411, 0.28], [1.944, 10.281, 9.152], [10.38, 4.197, 6.782], [1.232, 3.326, 10.858], [1.198, 6.958, 2.622], [5.997, 2.18, 8.582], [6.784, 3.415, 0.335], [8.878, 6.805, 7.471], [6.381, 2.038, 5.628], [6.93, 0.764, 1.72], [8.049, 0.003, 9.841], [4.916, 4.374, 4.217], [6.148, 7.231, 3.218], [4.14, 8.998, 10.211], [4.744, 9.686, 2.415], [2.062, 4.887, 8.404], [2.259, 6.721, 10.69], [2.843, 0.281, 0.728], [3.872, 0.131, 5.096], [10.71, 9.129, 7.265], [9.51, 4.299, 0.812], [6.771, 7.686, 6.065], [2.426, 4.318, 2.702], [10.571, 4.533, 3.658], [2.995, 1.987, 9.129], [7.591, 6.374, 0.967], [4.155, 6.081, 6.562], [6.953, 8.104, 9.417], [9.593, 0.119, 3.076]]}}, "run_times": ["melt and quench on the learned potential PET-MAD-S 1.6 (with VASP's single points, to correct its pressure), 6 runs (99 to 102 atoms): 6,532 to 6,983 s each on 4 vCPUs (AMD EPYC).", "r²SCAN+rVV10 relaxation in VASP, 6 runs (99 to 102 atoms): 187 to 717 s each on 16 vCPUs (AMD EPYC, Intel Xeon).", "r²SCAN response to a field in VASP, 3 runs (99 to 102 atoms): 764 to 1,174 s each on 16 vCPUs (AMD EPYC, Intel Xeon).", "r²SCAN response to a field in VASP (again, by damped steps, as the Born charges had missed their sum rule) (102 atoms): 1,306 s on 16 vCPUs (Intel Xeon).", "r²SCAN+rVV10 force constants in VASP, 3 runs (99 to 102 atoms): 406 to 900 s each on 16 vCPUs (AMD EPYC, Intel Xeon).", "r²SCAN+rVV10 elastic constants in VASP, 5 runs (99 to 102 atoms): 691 to 1,550 s each on 16 vCPUs (AMD EPYC, Intel Xeon).", "HSE06 levels in VASP, 3 runs (99 to 102 atoms): 106 to 259 s each on 16 vCPUs (AMD EPYC, Intel Xeon).", "r²SCAN optical spectrum in VASP, 3 runs (99 to 102 atoms): 341 to 477 s each on 16 vCPUs (AMD EPYC, Intel Xeon)."]}